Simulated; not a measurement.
{"formula": "Cs3Cr2I9", "space_group": "P6_3/mmc", "property": "altermagnetism and spin splitting", "method": {"name": "r²SCAN+U+rVV10 (U = 1 eV on Cr)", "program": "dft", "known_error": "Its classing of a given order agreed with a second analysis for all 137 antiferromagnets in our tests, so it is as sure as the calculated order and structure."}, "notes": ["These values belong to the calculated collinear order, which may well not be the real one, and another order would have others.", "The values leave out spin–orbit coupling.", "The remaining notes are on the crystal's structure and ground state.", "In our tests on five chlorides and bromides, the gap in r²SCAN with a U was up to 1.5 eV too narrow.", "With spin–orbit coupling a gap in r²SCAN+U+rVV10 is usually too narrow, so it needn't be nearer the real one than the gap without.", "r²SCAN+U+rVV10 can choose the wrong magnetic order, or give one to a crystal that really has none."], "caution": "The crystal's structure or ground state is in some doubt; see the notes after the results.", "structure": {"cell": {"a": 8.03, "c": 20.145}, "sites": [["Cs", "2b", 0, 0, 0.25], ["Cs", "4f", "1/3", "2/3", 0.0734], ["Cr", "4f", "1/3", "2/3", 0.6615], ["I", "6h", 0.5089, 0.0178, 0.25], ["I", "12k", 0.1713, 0.3426, 0.5882]], "relaxed_in": "r²SCAN+U+rVV10 (U = 1 eV on Cr)", "starting_structure": "a measured one from the Crystallography Open Database"}, "values": {"is_altermagnet": false, "largest_spin_moment_within_a_sphere_μB": 3.17, "best_other_order_less_best_altermagnet_meV_per_magnetic_atom": -11}, "ground_state": {"method": "r²SCAN+U+rVV10", "program": "dft", "energy_above_hull_meV_per_atom": 0, "magnetic_order": "antiferromagnetic"}, "notes_on_the_results": {"notes": ["In the calculated order, spins are parallel out to 3.56 Å, and opposed in 2/3 of the Cr–Cr pairs at 7.99 Å and in 2/3 at 8.03 Å. The real crystal's pattern can be another.", "It isn't an altermagnet, since a translation takes one spin's atoms to the other's, which makes the two spins' bands the same at every k-point. Of the orders that were searched, the best altermagnet lies 11 meV per Cr higher. That compares the best order of each sort on the structure and k-points of the search's rougher runs, and so leaves out what each gains by relaxing.", "The remaining notes are on the crystal's structure and ground state.", "The ground state's band edges weren't searched for again with spin–orbit coupling, so its gap with that may be too wide."]}}